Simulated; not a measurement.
{"formula": "LaBO3", "space_group": "P2_1/m", "property": "Seebeck coefficient against doping and temperature", "of": {"carriers": "holes"}, "method": {"name": "Boltzmann equation at a constant relaxation time, on r²SCAN's bands with spin–orbit coupling", "program": "The DFT code and BoltzTraP2 26.3.1", "known_error": "In our only tests with gaps over 1 eV in r²SCAN, on three oxides and TiCoSb, whose gaps reach 2.2 eV, it fell short of all 14 measured coefficients, typically by a third."}, "notes": ["BoltzTraP2 interpolated the bands from 189 k-points that symmetry leaves distinct, and misses further points near the edges by about 1 meV.", "Each mass is that of one parabolic band with as many holes and the same conductivity or Seebeck coefficient.", "The values without an axis are for grains of all orientations side by side. In so low a symmetry the axes are the conductivity's principal ones, which are found anew at each doping and temperature.", "While one sign of carrier conducts, the coefficient depends on how the relaxation time changes with energy, and not on its length. The second set of values has scattering in proportion to the density of states, which in doped crystals missed measurements by more, nearly always falling short, and sometimes had the wrong sign.", "The highest power factor is sought among the dopings of 10¹⁷ to 10²¹ per cm³ that give the coefficient the carriers' own sign, and leave the Fermi level within 0.5 eV of the gap.", "Doping only moves the Fermi level in the static crystal's bands, which is crude at 10²¹ per cm³. Phonon drag and polarons are left out, and whether the crystal can be so doped or so heated isn't calculated.", "The remaining notes are on the crystal's structure and ground state.", "A real form can lie above another if it is made at high pressure or temperature. DFT can also misrank two forms, as r²SCAN puts rutile above anatase, and hcp Co above bcc.", "The gap in r²SCAN is typically 20 to 30% too narrow, by our tests."], "values": {"net_doping_per_cm3": [1e+18, 1e+19, 1e+20, 1e+21], "seebeck_coefficient_microvolt_per_K": {"300 K": [575, 377, 189, 58], "600 K": [667, 469, 274, 108], "900 K": [721, 523, 326, 146]}, "seebeck_coefficient_with_scattering_by_density_of_states_microvolt_per_K": {"300 K": [522, 326, 144, 27], "600 K": [610, 412, 219, 56], "900 K": [660, 462, 266, 85]}, "seebeck_coefficient_by_axis_microvolt_per_K": {"best conducting": {"300 K": [574, 377, 188, 58], "600 K": [665, 467, 272, 114], "900 K": [728, 530, 334, 156]}, "second": {"300 K": [575, 378, 190, 59], "600 K": [669, 471, 277, 104], "900 K": [715, 517, 320, 137]}, "third": {"300 K": [576, 379, 190, 55], "600 K": [664, 466, 271, 99], "900 K": [714, 516, 319, 136]}}, "conductivity_over_relaxation_time_1e18_per_ohm_m_s": {"300 K": [0.019, 0.19, 1.8, 16], "600 K": [0.017, 0.17, 1.7, 15], "900 K": [0.015, 0.15, 1.5, 13]}, "conductivity_over_relaxation_time_by_axis_1e18_per_ohm_m_s": {"best conducting": {"300 K": [0.026, 0.26, 2.6, 22], "600 K": [0.024, 0.24, 2.3, 21], "900 K": [0.021, 0.21, 2.1, 19]}, "second": {"300 K": [0.025, 0.25, 2.5, 22], "600 K": [0.023, 0.23, 2.3, 20], "900 K": [0.021, 0.21, 2.0, 18]}, "third": {"300 K": [0.0045, 0.045, 0.45, 3.9], "600 K": [0.0041, 0.041, 0.41, 3.5], "900 K": [0.0036, 0.036, 0.35, 3.0]}}, "fermi_level_below_the_valence_band_top_eV": {"300 K": [-0.11, -0.05, 0.02, 0.17], "600 K": [-0.27, -0.15, -0.03, 0.16], "900 K": [-0.46, -0.29, -0.1, 0.12]}, "conductivity_mass_in_electron_masses": {"300 K": [1.5, 1.5, 1.5, 1.8], "600 K": [1.7, 1.7, 1.7, 1.9], "900 K": [1.9, 1.9, 1.9, 2.1]}, "seebeck_mass_in_electron_masses": {"300 K": [1.9, 1.9, 1.9, 2.0], "600 K": [1.9, 1.9, 1.9, 2.0], "900 K": [1.9, 1.9, 1.9, 2.0]}, "highest_power_factor_over_relaxation_time_1e10_W_per_m_K2_s": {"300 K": 7.0, "600 K": 18, "900 K": 28}, "doping_at_that_power_factor_per_cm3": {"300 K": 2e+20, "600 K": 6e+20, "900 K": 8e+20}, "seebeck_coefficient_at_that_power_factor_microvolt_per_K": {"300 K": 138, "600 K": 144, "900 K": 162}, "gap_of_these_bands_eV": 4.75}, "structure": {"cell": {"a": 4.188, "b": 5.09, "c": 6.339, "beta": 107.87}, "sites": [["La", "2e", 0.12, 0.25, 0.2756], ["B", "2e", 0.4974, 0.25, 0.753], ["O", "2e", 0.8264, 0.25, 0.8836], ["O", "4f", 0.3421, 0.0173, 0.6721]], "relaxed_in": "r²SCAN", "starting_structure": "a measured one from the Crystallography Open Database"}, "ground_state": {"method": "r²SCAN", "program": "dft", "energy_above_hull_meV_per_atom": 16, "magnetic_order": "none"}, "notes_on_the_results": {"notes": ["The bands have a gap of 4.75 eV, against a gap of 4.74 eV without spin–orbit coupling. r²SCAN puts empty f bands too low and filled ones too high, so these results would be unreliable if the narrow f bands of La lay near a band edge, which this calculation doesn't tell.", "Within 0.3 eV of their top, the valence bands have maxima at the zone-boundary point k = (0.5, 0, 0) (one valley). Here k is in the reciprocal axes of the conventional cell. Valleys with a barrier of under 15 meV between them count as one.", "The remaining notes are on the crystal's structure and ground state.", "The crystal lies 16 meV per atom above another structure of this formula, a measured one (COD 2208746) in space group Pnma."]}, "run_times": {"this_property": ["r²SCAN+SOC single point with band energies, 2 runs (10 atoms, 72 k-points): 11 s (bands at 84 k-points) and 15 s (bands at 145 k-points) on 16 vCPUs (AMD EPYC).", "BoltzTraP2, band interpolation and Boltzmann transport (10 atoms, 16 bands, 189 irreducible k-points): 8 s on 4 vCPUs (AMD EPYC).", "BoltzTraP2, band interpolation and search for valleys (10 atoms, 16 bands, 189 irreducible k-points): 3 s on 4 vCPUs (AMD EPYC).", "Together these used 7.7 vCPU-minutes."]}}